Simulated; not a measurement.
{"formula": "KCuAlF6", "space_group": "Pnma", "property": "altermagnetism and spin splitting", "method": {"name": "r²SCAN+U (U = 3 eV on Cu)", "program": "dft", "known_error": "Its classing of a given order agreed with a second analysis for all 137 antiferromagnets in our tests, so it is as sure as the calculated order and structure."}, "notes": ["The remaining notes are on the crystal's structure and ground state.", "In our tests on five chlorides and bromides, the gap in r²SCAN with a U was up to 1.5 eV too narrow. We have tested no fluoride, whose gap may be several eV too narrow.", "r²SCAN+U can choose the wrong magnetic order, or give one to a crystal that really has none."], "caution": "Some of these results are doubtful; see the notes after them.", "structure": {"cell": {"a": 6.657, "b": 7.033, "c": 9.728}, "sites": [["K", "4c", 0.0141, 0.25, 0.3812], ["Cu", "4c", 0.1849, 0.25, 0.7378], ["Al", "4a", 0, 0, 0], ["F", "4c", 0.068, 0.25, 0.0135], ["F", "4c", 0.4258, 0.25, 0.8381], ["F", "8d", 0.1139, 0.5091, 0.8323], ["F", "8d", 0.2377, 0.5577, 0.0756]], "relaxed_in": "r²SCAN+U (U = 3 eV on Cu)", "starting_structure": "a calculated one from the Materials Project"}, "values": {"is_altermagnet": false, "largest_spin_moment_within_a_sphere_μB": 0.81, "best_other_order_less_best_altermagnet_meV_per_magnetic_atom": 0.0}, "ground_state": {"method": "r²SCAN+U", "program": "dft", "energy_above_hull_meV_per_atom": 0, "magnetic_order": "antiferromagnetic"}, "notes_on_the_results": {"notes": ["In the calculated order, spins are opposed in all of the Cu–Cu pairs at 3.34 Å. The real crystal's pattern can be another.", "It isn't an altermagnet, since an inversion takes one spin's atoms to the other's, which makes the two spins' bands the same at every k-point. Of the orders that were searched, the best altermagnet lies within 0.5 meV per Cu of it, which is too close to rank. That compares the best order of each sort on the structure and k-points of the search's rougher runs, and so leaves out what each gains by relaxing."]}}